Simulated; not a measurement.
{"formula": "Cs2GeCl6", "space_group": "Fm-3m", "property": "point defect", "of": {"defect": "Al on Ge's site"}, "method": {"name": "HSE06 supercell at one k-point, with the atoms held where r²SCAN+rVV10 left them after a search in PBEsol, and corrected for its size", "program": "VASP 6.6.1, with our DFT code for the band gap and the permittivities, and pydefect 0.10.1 for the correction", "known_error": "Only two deep acceptors' levels were checked, which were 0.06 and 0.13 eV deeper than measured; it binds localised holes less deeply than our study in r²SCAN, by up to 2 eV in the widest gaps."}, "notes": ["Charges from +1 to −1 were calculated, in a supercell of 54 atoms whose images lie 12.4 Å apart. There, at one mean-value k-point, away from Γ, VASP relaxed twelve defect structures with PBEsol, and then, with r²SCAN+rVV10, the best at each charge that the defect held. A relaxation stops, often at its first step in the second functional, once it is predicted to gain under 4 meV more in the first or 8 meV in the second, and that gain is counted. One that runs out of steps may have up to 50 meV left. The size correction (after Kumagai and Oba) uses a static permittivity of 5.0.", "This Al has no valence electron left to give once the defect's charge is −1, so at +1 the further holes are on the host's atoms. Only the nearest neighbours are listed, so longer bonds may be left out.", "The remaining notes are on the crystal's structure and ground state.", "The gap of a halide in r²SCAN+rVV10 is typically 25 to 35% too narrow, by our tests."], "caution": "Some of these results are doubtful; see the notes after them.", "structure": {"cell": {"a": 10.147}, "sites": [["Cs", "8c", 0.25, 0.25, 0.25], ["Ge", "4a", 0, 0, 0], ["Cl", "24e", 0.2281, 0, 0]], "relaxed_in": "r²SCAN+rVV10", "starting_structure": "a measured one from the Crystallography Open Database"}, "values": {"host_band_gap_eV": 3.46, "stable_charges": [1, -1], "further_charges_may_be_stable": true, "transition_levels": [{"charges": "+1/-1", "above_valence_band_eV": 1.21, "below_conduction_band_eV": 2.25}]}, "ground_state": {"method": "r²SCAN+rVV10", "program": "our DFT code", "energy_above_hull_meV_per_atom": 0, "magnetic_order": "none"}, "notes_on_the_results": {"notes": ["VASP then ran HSE06 on three of the defect's structures and on the perfect cell, with the atoms held. Those are the states that were stable in r²SCAN or might become so, and the hybrid hasn't tested any other charge. The valence-band top is the perfect cell's highest level, moved by r²SCAN's step from its k-point to the true top, and the gap of 3.5 eV is HSE06's by our DFT code.", "As the Fermi level rises through the gap, the defect's charge goes from +1 to −1. (+1/−1) lies 1.21 eV above the valence-band top and 2.25 eV below the conduction-band bottom. It takes more than one electron at once, but there the charge 0 lies 0.03 eV higher, so near that a negative U isn't shown.", "Counting from the valence-band top, the study from r²SCAN+rVV10's energies, in the same gap, has (+1/0) unsettled at 0.06 eV; (0/−1) at 2.02 eV. That study's energy at a charge of 0 isn't plain r²SCAN's, whose self-interaction tends to spread a carrier. The trapped hole's energy is taken from its orbital, as calculated in the same structure without that carrier.", "At a charge of −1, it has 6 Cl at 2.35 Å, where Ge had 6 Cl at 2.32 Å. At a charge of +1, it has 4 Cl at 2.14 to 2.16 Å, where Ge had 6 Cl at 2.32 Å (of which 2 Cl are now 3.52 Å away), and lies 1.0 Å off the site, and 2 Cl atoms have moved 1.0 to 1.1 Å off their sites, and two Cl have formed a bond of 1.99 Å.", "With self-interaction taken out, the study in r²SCAN traps a hole 2.02 eV from the valence-band top, at a charge of 0. Methods can differ by half an eV or more on such a carrier, even on one structure.", "HSE06 often makes so wide a gap too narrow, by a few tenths of an eV or, in the widest, by over 2 eV, so levels may lie further from one edge or both than is given, and one just inside the true gap may be missed."]}, "run_times": {"this_property": ["Our DFT code, r²SCAN single point, 2 runs (9 atoms): 6 s (4×4×4 k-mesh) and 7 s (6×6×6 k-mesh) on 4 vCPUs (AMD EPYC).", "Our DFT code, r²SCAN single point with band energies, 2 runs (9 atoms, 4×4×4 k-mesh): 6 s (bands at 20 k-points) and 6 s (bands at 2 k-points) on 4 vCPUs (AMD EPYC).", "Our DFT code, HSE06 single point (9 atoms, 4×4×4 k-mesh): 11 s on 16 vCPUs (AMD EPYC).", "Our DFT code, r²SCAN single point with band energies (9 atoms, 4×4×4 k-mesh, bands at 4 k-points): 7 s on 4 vCPUs (Intel Xeon).", "Our DFT code, r²SCAN DFPT Γ-point phonons, permittivity and Born charges with their ground state (9 atoms, 4×4×4 k-mesh, further k-points of its own for the field's response): 11 s on 16 vCPUs (AMD EPYC).", "pydefect, finite-size charge corrections, 18 runs: 2 to 3 s each on 4 vCPUs, summing to 38 s.", "Its runs, timed or not, include those on the perfect crystal, and the semilocal search for the defect's structures."]}}